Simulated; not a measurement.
{"formula": "Ag3AuS2", "space_group": "I4_132", "property": "lattice thermal conductivity", "of": {"temperature_K": 300}, "method": {"name": "the phonons' Boltzmann equation with three-phonon, four-phonon and isotope scattering, and wave-like tunnelling between branches, on forces from r²SCAN", "program": "The DFT code, phono3py 4.13 and FourPhonon 1.3, with our own scripts for the force constants", "known_error": "In our tests near 300 K, some in PBEsol, crystals that were too anharmonic for this method or had imaginary modes came out at 0.3 to 4 times the measured value."}, "notes": ["Ag and Au are ordered here on sites with like surroundings, over which a real sample may mix them at random. The conductivity is the ordered model's. Scattering by disorder is left out, so the disordered alloy's may be several times lower, above all where it mixes unlike masses.", "Wavevectors q are in the reciprocal axes of the conventional cell.", "The values leave out spin–orbit coupling.", "The remaining notes are on the crystal's structure and ground state.", "r²SCAN puts Cu's and Ag's filled d levels too high, so such a compound's gap is typically 0.6 to 1.1 eV too narrow, and can close."], "caution": "Some of these results are doubtful; see the notes after them.", "structure": {"cell": {"a": 9.775}, "sites": [["Ag", "24f", 0.3842, 0, 0.25], ["Au", "8a", 0.125, 0.125, 0.125], ["S", "16e", 0.2639, 0.2639, 0.2639]], "relaxed_in": "r²SCAN", "starting_structure": "a calculated one from the Open Quantum Materials Database"}, "values": {"conductivity_W_per_m_K": null}, "ground_state": {"method": "r²SCAN", "program": "dft", "energy_above_hull_meV_per_atom": 6, "magnetic_order": "none"}, "notes_on_the_results": {"notes": ["The conductivity isn't settled, since in displacements as large as thermal motion's at 300 K the cubic forces are 30.3% of the harmonic ones, and we trust force constants of the lattice at rest only up to 30%. The fitted force constants give no imaginary phonon.", "Its phonons' widths are on average 17.5% of their frequencies, counting none as over 100%, where we trust this perturbation theory only up to 8%. The solution itself came to 0.41 W/(m K), as a mean over directions. That and the figures below may be far off, and count as no values. In our tests, crystals that were too anharmonic mostly came out at 0.4 to 0.9 times their measured conductivities, but CuI at 4 times. The force constants were fitted to the forces in 46 randomly displaced supercells, with Born charges found by perturbation theory with r²SCAN.", "The heat capacity is 2.04 MJ/(m³ K). In displacements as large as classical thermal motion's, the cubic forces are 30% of the harmonic ones. The strongest bonds set that figure, which says little of a loosely held atom. Over all the modes, most of which carry little heat, the phonons' widths are on average 17.5% of their frequencies. Four-phonon collisions make 25% of the scattering of those that carry the heat.", "Half of the heat is carried by phonons below 23 cm⁻¹, and nine tenths below 196, in a spectrum that reaches 317 and whose widest gap runs from 239 to 291. Half is carried by free paths of over 1.9 nm, in modes that hold 1.2% of the heat capacity. Half is carried by phonons that are faster than 1.1 km/s, and half by those that live longer than 1.8 ps. These medians follow whichever modes still carry the heat, so more scattering can raise them.", "By frequency, in steps of 25 cm⁻¹ from zero, the shares of the heat are 52, 13, 5, 2, 2, 1, 8, 7, 4 and 1%, with 4% above 250. By branch, counted from the lowest at each wavevector, the first 6 carry 20, 20, 17, 1, 0 and 0%, and the other 66 together 41%.", "These are the 8 modes with the largest shares of the heat on this mesh of 343 wavevectors, each with its number of equivalent wavevectors, its frequency, speed and lifetime, and their joint share: branch 3 at q = (1/7, 1/7, 0), ×12, 21 cm⁻¹, 2.9 km/s, 4.7 ps, 15.8%; branch 2 at q = (1/7, 1/7, 0), ×12, 10 cm⁻¹, 1.4 km/s, 9.4 ps, 6.8%; branch 1 at q = (1/7, 1/7, 0), ×12, 7 cm⁻¹, 1.0 km/s, 13 ps, 5.7%; branch 2 at q = (2/7, 1/7, 1/7), ×24, 15 cm⁻¹, 1.3 km/s, 3.8 ps, 3.6%; branch 1 at q = (2/7, 1/7, 1/7), ×24, 14 cm⁻¹, 1.1 km/s, 4.4 ps, 3.4%; branch 1 at q = (3/7, 2/7, 1/7), ×48, 20 cm⁻¹, 1.0 km/s, 2.4 ps, 2.4%; branch 1 at q = (3/7, 1/7, 0), ×24, 19 cm⁻¹, 1.3 km/s, 2.6 ps, 2.2%; branch 2 at q = (3/7, 2/7, 1/7), ×48, 23 cm⁻¹, 1.0 km/s, 1.9 ps, 2.1%. The modes nearest Γ also stand for the longer waves that the mesh misses, so their shares, and those of the lowest frequencies, depend on the mesh. The four-phonon rates are sampled at random, so the lifetime and share of a mode that is scattered mostly that way can be far off.", "It would be 12% higher without four-phonon scattering, the same with one isotope of each element, and the same by relaxation times. Tunnelling between modes gives 66% of it, or 0.27 W/(m K), which is left out of the shares of the heat above. Our own correction for the longest sound waves, which phono3py's mesh samples poorly, gives 5% of the conductivity. In grains of 100 nm, whose walls scatter every phonon, it is 0.40 W/(m K), or 98% as much. That includes 0.27 W/(m K) of tunnelling, which was calculated again with the walls' scattering added to the modes' widths. Of the heat in those grains, tunnelling aside, half is carried below 25 cm⁻¹ and nine tenths below 197, and the lowest three branches carry 55%. Tunnelling isn't calculated again for the mean values without four-phonon scattering and with one isotope of each element, but is held at 0.27 W/(m K).", "By the fitted force constants, the lowest optical mode at Γ is 30 cm⁻¹, with 65% of its kinetic energy on Au, 19% on S and 16% on Ag; and the lowest mode of the waves that double the cell, at N, is 23 cm⁻¹, moving the atoms mostly across the wavevector, with 63% of its kinetic energy on Ag and 30% on Au. Under 40 cm⁻¹ the fit can be off by tens of cm⁻¹, and can hide a weak instability. A mode can be low because its atoms are heavy, so these shares needn't show which atom is held most loosely.", "At 300 K its phonons are strongly damped. Heat then also shifts their frequencies, which is left out, and can change the value by a third or more.", "A separate calculation of its harmonic spectrum, by frozen waves, found no imaginary mode at its own wavevectors.", "The remaining notes are on the crystal's structure and ground state.", "Learned potentials relaxed some other structures of this formula and put them higher, and DFT didn't calculate them, so one may still be lower."]}, "run_times": {"this_property": ["Drawing of randomly displaced supercells: 2 s on 4 vCPUs (Intel Xeon).", "r²SCAN single point, 50 runs: from 10 s (96 atoms, 2 k-points) to 2.8 min (120 atoms, 9 k-points) on 16 vCPUs, summing to 29 min.", "r²SCAN DFPT permittivity and Born charges with their ground state (24 atoms, 5×5×5 k-mesh, further k-points of its own for the field's response): 82 s on 16 vCPUs (AMD EPYC).", "phono3py and FourPhonon, phonon Boltzmann transport with three-phonon scattering and randomly sampled four-phonon processes, after a fit of force constants to given forces (24 atoms, 343 three-phonon q-points): 1.9 min on 16 vCPUs (Intel Xeon).", "Together these used 8.5 vCPU-hours."]}}